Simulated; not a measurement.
{"film": "amorphous In–Ga oxide (In:Ga = 1:5)", "defect": "one added H", "series": "Added H atoms in amorphous In–Ga oxide (In:Ga = 1:5), from site to site", "method": "Plane-wave PAW DFT in our DFT code, at the one k-point (¼, ¼, ¼) and at the film's own fixed lattice. r²SCAN found the structures, with the middle of a smooth cutoff at 330 eV in the searches and then at 540 eV. HSE06, DD-PBE0 and HISS are single points at those structures, at 510 eV. DD-PBE0 has 1/ε∞ = 0.298 of exact exchange, by the film's calculated ε∞, and HISS is a double range-separated hybrid. An even number of electrons was relaxed without spin, and then tested for a lower magnetic state in r²SCAN, but in the hybrids only at saddles with a narrow gap. \"HSE06, relaxed\" is no single point, but has each structure converged again in HSE06. At each charge DFT relaxed starting structures about the site, and for a full shell that stayed there a learned potential proposed more. The lowest form at the site was taken, which needn't be the lowest in the cell. Where hops were searched, it then settled, step by step, into any lower minimum that it reaches with its electrons kept, either over less than 0.2 eV or, if that minimum is no hop away, by a way no higher than its lowest hop. Values are for the settled form unless they say otherwise. H was searched throughout one sphere, of radius 3.5 Å about an O, so its forms lie at different places. At +1 it's a hydroxyl. At −1 it was searched as H⁻ on metal, and separately as a hydroxyl beside two electrons that metals trap within 4.2 Å of the H, and a level takes the lower of those in each method unless it says otherwise. That second search mostly began by drawing two metals together as the O between them made way. It had no learned potential, hops or settling, so how fast its form arises is unknown, and charge 0 wasn't started from it. A hop moves an O or H by over 1.5 Å to another site, or changes what an H is bonded to. It keeps any trapped electrons at every minimum and saddle on its way, and in r²SCAN has a barrier back of at least 0.15 eV. Its barrier is r²SCAN's highest saddle over the start, with no zero-point energy or correction for images. Where it has several, those within 0.1 eV of that one were tested too, and some lower ones, as where its prefactor is large. Its rate adds the waiting time over any of them that lengthens the wait by a quarter or more in some method. An untested one may still be the slowest. A rate is along that one way, and counts no time in any minimum but the start. A hop's end may fall further. A single hop may be undone, so these aren't the activation energies of diffusion. Climbing-image nudged elastic bands (NEBs) ran towards the likeliest neighbouring minima. A saddle was sought at each hump, and any that converged was relaxed down both sides, until saddles, or NEBs with no hump, joined the two ends, or a few rounds had run. The lowest hops found are given, with each sort of end in turn. Rates are from harmonic transition-state theory with quantum modes and no thermal expansion, times Skodje and Truhlar's tunnelling factor for a parabolic barrier. A prefactor is one saddle's rate divided by exp(−barrier/kT), so it includes the zero-point energy, which the barrier leaves out. Every method's rate has r²SCAN's prefactor, in which any other mode within 15 cm⁻¹ of zero counts as 15. The modes are the whole cell's, at the lower cutoff. Structures and charges are r²SCAN's. In, Ga and Zn count as bonded to O within 2.65, 2.35 and 2.5 Å, and to H within 2.45, 2.2 and 2.25. A bond to O is broken or made if it passes that by 0.15 Å on both sides. Coordinates are in Å from the O, the vacant site, the H or the middle of two H.", "film's_making": "The film is modelled by 8 cubic, periodic and stoichiometric cells of 180 atoms, with no surface and no hydrogen of their own. A learned potential cooled each from a melt, at 10 K/ps from 1,900 to 700 K, at no pressure. r²SCAN relaxed the cells to zero pressure, though a cube keeps a shear stress of about 1 GPa, and aged them: it put a vacancy (neutral, and +2) or a proton at each O, or a hydride beside each metal atom, relaxed, undid that and relaxed again, and kept any form that was over 0.04 eV lower with no O–O or metal–metal bond. A wider search can still find lower ones. A sputtered or ALD film isn't made so, and its structure may differ.", "known_errors": "At 34 sites r²SCAN's search was repeated with twice the effort and another seed. Of their 50 lowest barriers, 37 stayed within 0.05 eV. The rest moved by a median of 24%, and three several-fold, mostly as the defect began in another form. At the full cutoff and with opposite finite differences, 12 hops' r²SCAN prefactors moved by 0.08 of a decade (root mean square; 20%), but the harmonic approximation itself wasn't tested. Converged again in cells eight times as large, in r²SCAN at the lower cutoff, 61 barriers moved by 0.10 eV (root mean square; 12% of their mean), and most where the defect rearranges the film widely. Nine more had saddles whose filled level lay over r²SCAN's conduction edge or within 0.3 eV of it, and at least four of those ionised. Even with their electrons kept at the defect, the nine fell by 25% on average (17% in HSE06 at those structures), and two by over 75%. At the same structures, 31 r²SCAN barriers differed in VASP by 0.05 eV (root mean square; 6%). Against the RPA at the same structures, 36 barriers of defects with H were on average 12% lower in r²SCAN, and 7 to 8% in HSE06 and DD-PBE0, while HISS's scattered by 12%. For 24 of bare vacancies, the root mean square difference was 5% in HSE06 and DD-PBE0, 10% in r²SCAN and 14% in HISS. ", "lab_check": "We found no measurement of single hops in a film, or of H⁻'s, so only H⁺'s long-range diffusion was tested. For H⁺ in crystalline In₂O₃, HSE06's diffusivity at 450 °C was 6 times the measured one, within our bar of 30 times, but its activation energy was 44% (0.21 eV) too high, which misses our bar of 25%. In amorphous InGaZnO₄, HSE06's diffusivity (a geometric mean of eight cells) was off from four measured ones by a factor of 12 (from the logarithms' root mean square), within the bar of 30, being about 12 times too low at 100 °C and 19 times too high at 400. Its activation energy was 54% (0.44 eV) over the slope through those four, which misses the bar of 25%, and the other methods' were 46 to 68% over. The search was widened after the first comparison, in which HSE06 had a factor of 14 and 61%. The four are from one study, by way of a later paper's figure, of films rich in H whose ratio we took to be 1:1:1, and don't lie on one line: deuterium's slope up to 200 °C is 0.89 eV, and H's from 300 °C is 1.29. In crystalline ZnO, where we set no bar as measured slopes disagree, HSE06's diffusivity at 300 °C was about 85 times two measured ones, which traps may lower. Models of films' anneals and transistors' drift that were built on like calculations have missed their tests against measurements.", "cell": {"atoms": "In12 Ga60 O108", "side_Å": 12.94, "film's_density_g/cm³": 5.5}, "site": "cell 7, site 80, an O that was chosen at random, apart from its cell's others", "charges": [{"charge": "+1", "start": {"hydrogen_is": "a hydroxyl", "hydrogen": [{"nearest_O_Å": 1.009, "next_O_Å": 1.55, "between_those_O_Å": 2.55, "nearest_O's_metals": "Ga at 1.88 Å (4 O), In at 2.15 Å (5 O)", "Bader_charge_e": 0.64}]}, "search": "33 relaxations at neighbouring places, 56 NEBs and 75 saddles", "hops": [{"hop": "the proton moves to another O", "saddles_on_the_way": 2, "at_the_highest": "a rearrangement on the way", "H_moves_Å": [1.07], "film's_change": {"furthest_move": "O by 1.70 Å", "move_over_0.5_Å": "2 O, 2 Ga and 1 In", "bonds_broken": "1 In–O and 3 Ga–O", "bonds_made": "1 In–O and 4 Ga–O"}, "saddle": {"its_unstable_mode_moves_most": "Ga", "hydrogen": [{"nearest_O_Å": 0.982, "next_O_Å": 1.74, "between_those_O_Å": 2.7, "nearest_O's_metals": "In at 2.09 Å (5 O)", "Bader_charge_e": 0.6}], "moving_O's_metals": "In at 2.09 Å (5 O)", "atoms_within_3.5_Å_of_the_moving_O_xyz": "O 0.00 0.00 0.00; H -0.12 -0.97 0.08; In -0.84 0.77 1.76; Ga -0.94 0.40 -2.42; O 0.89 0.53 -2.45; O -0.04 -2.61 0.68; Ga 2.22 -0.45 -1.67; O -0.39 2.70 1.13; O -2.06 1.58 -1.58; O 2.20 -2.05 -0.79; O -1.97 -0.82 2.29; Ga 1.82 -2.31 1.12; Ga 2.36 0.67 2.05; O 0.85 0.49 3.05; Ga 1.08 3.07 -0.13; O 3.05 -0.86 1.39; O 2.39 2.25 1.10", "imaginary_wavenumber_cm⁻¹": 143}, "end": {"hydrogen_is": "a hydroxyl", "hydrogen": [{"nearest_O_Å": 0.982, "next_O_Å": 1.76, "between_those_O_Å": 2.7, "nearest_O's_metals": "Ga at 1.86 Å (5 O), In at 2.26 Å (6 O)", "Bader_charge_e": 0.62}]}, "end_over_the_start_eV": {"r²SCAN": 0.1, "HSE06": 0.12, "DD-PBE0": 0.11, "HISS": 0.15, "HSE06, relaxed": 0.1}, "barrier_eV": {"r²SCAN": 0.72, "HSE06": 0.77, "DD-PBE0": 0.8, "HISS": 0.87, "HSE06, relaxed": 0.76}, "barrier's_range_across_methods": {"eV": 0.14, "percent_of_their_mean": 18}, "repeats": [{"method": "Exact exchange with RPA correlation in our DFT code, on r²SCAN's orbitals, with a screening cutoff of 200 eV and at the same k-point and structures. The program warns of so coarse a mesh, but in one InGaZnO₄ cell a 2×2×2 one moved a level and two barriers by under 0.01 eV (about 1% of a barrier).", "barrier_eV": 0.75}], "zero-point_change_eV": -0.03, "other_saddles_that_slow_it": [{"over_r²SCAN's_highest_eV": {"r²SCAN": -0.03, "HSE06": 0.05, "DD-PBE0": 0.1, "HISS": 0.23}, "imaginary_wavenumber_cm⁻¹": 996, "zero-point_change_eV": -0.19, "prefactor_THz": {"100 °C": 14000.0, "250 °C": 2900.0, "400 °C": 1400.0}}], "rates": {"100 °C": {"prefactor_THz": 44.0, "log10_of_the_rate_per_second": {"r²SCAN": 3.9, "HSE06": 3.2, "DD-PBE0": 2.8, "HISS": 1.2, "HSE06, relaxed": 3.3}, "range_in_decades": 2.7, "H's_rate_over_D's": 0.9}, "250 °C": {"prefactor_THz": 45.0, "log10_of_the_rate_per_second": {"r²SCAN": 6.7, "HSE06": 6.2, "DD-PBE0": 5.9, "HISS": 4.7, "HSE06, relaxed": 6.3}, "range_in_decades": 2.0, "H's_rate_over_D's": 0.9}, "400 °C": {"prefactor_THz": 46.0, "log10_of_the_rate_per_second": {"r²SCAN": 8.2, "HSE06": 7.9, "DD-PBE0": 7.6, "HISS": 6.7, "HSE06, relaxed": 7.9}, "range_in_decades": 1.5, "H's_rate_over_D's": 0.9}}, "notes": ["Its rates, and H's over D's (in r²SCAN), count the other saddle given too, while the barrier and the prefactor beside them are those of r²SCAN's highest alone. A height over it is from single points at both saddles, as the search left them, with spin tested only at a narrow gap. Relaxed HSE06 takes HSE06's."]}, {"hop": "the proton moves to another O", "saddles_on_the_way": 4, "at_the_highest": "H turns on its O", "H_moves_Å": [2.95], "film's_change": {"furthest_move": "O by 1.75 Å", "move_over_0.5_Å": "3 O, 1 Ga and 1 In", "bonds_broken": "2 In–O and 2 Ga–O", "bonds_made": "1 In–O and 4 Ga–O"}, "saddle": {"its_unstable_mode_moves_most": "H", "hydrogen": [{"nearest_O_Å": 0.972, "next_O_Å": 2.01, "between_those_O_Å": 2.55, "nearest_O's_metals": "Ga at 1.90 Å (4 O), Ga at 1.97 Å (5 O)", "Bader_charge_e": 0.58}], "atoms_within_3.5_Å_of_the_moving_H_xyz": "H 0.00 0.00 0.00; O 0.36 0.17 -0.89; O 1.19 0.72 1.46; Ga 2.18 -0.02 -0.13; Ga -1.20 0.80 -1.76; O -2.04 1.89 -0.51; O 0.06 -2.19 1.80; In -0.49 1.01 2.74; O -2.10 -0.72 -2.08; O 2.46 -1.74 0.48", "imaginary_wavenumber_cm⁻¹": 224}, "end": {"hydrogen_is": "a hydroxyl", "hydrogen": [{"nearest_O_Å": 0.97, "next_O_Å": 2.54, "between_those_O_Å": 2.77, "nearest_O's_metals": "Ga at 1.90 Å (4 O), Ga at 1.96 Å (5 O)", "Bader_charge_e": 0.6}]}, "end_over_the_start_eV": {"r²SCAN": 0.73, "HSE06": 0.81, "DD-PBE0": 0.84, "HISS": 0.96, "HSE06, relaxed": 0.79}, "barrier_eV": {"r²SCAN": 1.0, "HSE06": 1.07, "DD-PBE0": 1.09, "HISS": 1.2, "HSE06, relaxed": 1.06}, "barrier's_range_across_methods": {"eV": 0.2, "percent_of_their_mean": 18}, "zero-point_change_eV": -0.03, "rates": {"100 °C": {"prefactor_THz": 36.0, "log10_of_the_rate_per_second": {"r²SCAN": 0.0, "HSE06": -0.9, "DD-PBE0": -1.2, "HISS": -2.7, "HSE06, relaxed": -0.7}, "range_in_decades": 2.7, "H's_rate_over_D's": 1.0}, "250 °C": {"prefactor_THz": 38.0, "log10_of_the_rate_per_second": {"r²SCAN": 3.9, "HSE06": 3.3, "DD-PBE0": 3.1, "HISS": 2.0, "HSE06, relaxed": 3.4}, "range_in_decades": 1.9, "H's_rate_over_D's": 1.1}, "400 °C": {"prefactor_THz": 41.0, "log10_of_the_rate_per_second": {"r²SCAN": 6.1, "HSE06": 5.6, "DD-PBE0": 5.4, "HISS": 4.6, "HSE06, relaxed": 5.7}, "range_in_decades": 1.5, "H's_rate_over_D's": 1.1}}}, {"hop": "the proton moves to another O", "saddles_on_the_way": 2, "H_moves_Å": [2.37], "film's_change": {"furthest_move": "O by 1.73 Å", "move_over_0.5_Å": "1 O, 2 Ga and 2 In", "bonds_broken": "3 In–O and 1 Ga–O", "bonds_made": "2 In–O and 5 Ga–O"}, "saddle": {"its_unstable_mode_moves_most": "H", "hydrogen": [{"nearest_O_Å": 1.135, "next_O_Å": 1.36, "between_those_O_Å": 2.41, "nearest_O's_metals": "Ga at 1.86 Å (4 O), Ga at 2.12 Å (5 O), In at 2.34 Å (5 O)", "Bader_charge_e": 0.61}], "atoms_within_3.5_Å_of_the_moving_H_xyz": "H 0.00 0.00 0.00; O 0.70 -0.69 -0.58; O -0.20 1.05 0.84; Ga 0.78 -1.19 1.49; Ga 1.21 0.85 -1.49; O -1.00 -1.74 1.02; O -0.30 1.67 -2.11; O 2.16 0.11 1.72; Ga 1.18 1.64 2.11; O 2.83 1.34 -0.67; In -1.74 1.77 2.06; In 1.13 -2.96 -0.93; O 1.81 -2.69 0.98; O 0.13 -1.04 3.24; O -0.81 -3.04 -1.49", "imaginary_wavenumber_cm⁻¹": 890}, "end": {"hydrogen_is": "a hydroxyl", "hydrogen": [{"nearest_O_Å": 0.973, "next_O_Å": 1.97, "between_those_O_Å": 2.78, "nearest_O's_metals": "Ga at 1.91 Å (5 O), Ga at 2.01 Å (5 O)", "Bader_charge_e": 0.61}]}, "end_over_the_start_eV": {"r²SCAN": 0.16, "HSE06": 0.24, "DD-PBE0": 0.25, "HISS": 0.38, "HSE06, relaxed": 0.22}, "barrier_eV": {"r²SCAN": 1.38, "HSE06": 1.48, "DD-PBE0": 1.52, "HISS": 1.68, "HSE06, relaxed": 1.47}, "barrier's_range_across_methods": {"eV": 0.3, "percent_of_their_mean": 20}, "zero-point_change_eV": -0.15, "rates": {"100 °C": {"prefactor_THz": 15000.0, "log10_of_the_rate_per_second": {"r²SCAN": -2.5, "HSE06": -3.8, "DD-PBE0": -4.3, "HISS": -6.5, "HSE06, relaxed": -3.7}, "range_in_decades": 4.0, "H's_rate_over_D's": 3.6}, "250 °C": {"prefactor_THz": 4500.0, "log10_of_the_rate_per_second": {"r²SCAN": 2.4, "HSE06": 1.4, "DD-PBE0": 1.1, "HISS": -0.5, "HSE06, relaxed": 1.5}, "range_in_decades": 2.8, "H's_rate_over_D's": 2.4}, "400 °C": {"prefactor_THz": 2600.0, "log10_of_the_rate_per_second": {"r²SCAN": 5.1, "HSE06": 4.4, "DD-PBE0": 4.1, "HISS": 2.9, "HSE06, relaxed": 4.4}, "range_in_decades": 2.2, "H's_rate_over_D's": 2.0}}, "notes": ["Its prefactor is unusually large, as the modes are much softer at the saddle. The harmonic rate may be too high, or another of its saddles may limit it."]}], "notes": ["The search ended while the defect was still finding lower forms, so few of this one's hops were tried."]}, {"charge": "−1", "start": {"hydrogen_is": "H on metal", "hydrogen": [{"nearest_O_Å": 2.611, "its_metals": "Ga at 1.62 Å (3 O), In at 2.02 Å (4 O)", "Bader_charge_e": -0.44}]}, "search": "22 relaxations at neighbouring places, 20 NEBs and 27 saddles", "ionising": "It can give electrons to the conduction band, as it becomes a hydroxyl. In r²SCAN the lowest such way found has its top 2.45 eV over the start. That is only an upper bound, and has no rate, since the band lies well over its true edge at this k-point.", "hops": [{"hop": "H moves among the metals", "saddles_on_the_way": 3, "H_moves_Å": [3.82], "film's_change": {"furthest_move": "Ga by 1.77 Å", "move_over_0.5_Å": "2 Ga, 1 In and 2 O", "bonds_broken": "1 In–O and 2 Ga–O", "bonds_made": "1 In–O and 3 Ga–O"}, "saddle": {"its_unstable_mode_moves_most": "H", "hydrogen": [{"nearest_O_Å": 2.218, "its_metals": "Ga at 1.58 Å (3 O)", "Bader_charge_e": -0.45}], "atoms_within_3.5_Å_of_the_moving_H_xyz": "H 0.00 0.00 0.00; Ga 0.79 -0.52 -1.27; O -0.85 1.49 1.41; O -0.21 -2.05 -1.38; In 0.50 0.24 2.45; O 2.51 -0.14 -0.66; Ga -2.43 0.91 0.71; O -2.27 -0.91 1.13; O 1.52 2.47 0.26; O 1.02 0.93 -2.57; Ga -0.31 2.96 0.30; O -2.69 1.06 -1.17; In -1.83 -2.56 -0.15; Ga 2.41 1.70 -1.23; O 2.54 -0.21 2.13", "imaginary_wavenumber_cm⁻¹": 135}, "end": {"hydrogen_is": "H on metal", "hydrogen": [{"nearest_O_Å": 2.46, "its_metals": "Ga at 1.56 Å (4 O)", "Bader_charge_e": -0.38}]}, "end_over_the_start_eV": {"r²SCAN": 0.63, "HSE06": 0.72, "DD-PBE0": 0.79, "HISS": 0.93, "HSE06, relaxed": 0.72}, "barrier_eV": {"r²SCAN": 0.89, "HSE06": 1.01, "DD-PBE0": 1.08, "HISS": 1.25, "HSE06, relaxed": 1.01}, "barrier's_range_across_methods": {"eV": 0.36, "percent_of_their_mean": 34}, "repeats": [{"method": "Exact exchange with RPA correlation in our DFT code, on r²SCAN's orbitals, with a screening cutoff of 200 eV and at the same k-point and structures. The program warns of so coarse a mesh, but in one InGaZnO₄ cell a 2×2×2 one moved a level and two barriers by under 0.01 eV (about 1% of a barrier).", "barrier_eV": 0.97}], "zero-point_change_eV": -0.12, "other_saddles_that_slow_it": [{"over_r²SCAN's_highest_eV": {"r²SCAN": -0.22, "HSE06": -0.21, "DD-PBE0": -0.2, "HISS": -0.14}, "imaginary_wavenumber_cm⁻¹": 142, "zero-point_change_eV": -0.14, "prefactor_THz": {"100 °C": 1200.0, "250 °C": 650.0, "400 °C": 480.0}}], "rates": {"100 °C": {"prefactor_THz": 3100.0, "log10_of_the_rate_per_second": {"r²SCAN": 3.4, "HSE06": 1.8, "DD-PBE0": 0.8, "HISS": -1.4, "HSE06, relaxed": 1.9}, "range_in_decades": 4.8, "H's_rate_over_D's": 1.1}, "250 °C": {"prefactor_THz": 2000.0, "log10_of_the_rate_per_second": {"r²SCAN": 6.7, "HSE06": 5.5, "DD-PBE0": 4.8, "HISS": 3.2, "HSE06, relaxed": 5.6}, "range_in_decades": 3.5, "H's_rate_over_D's": 1.1}, "400 °C": {"prefactor_THz": 1700.0, "log10_of_the_rate_per_second": {"r²SCAN": 8.5, "HSE06": 7.6, "DD-PBE0": 7.1, "HISS": 5.7, "HSE06, relaxed": 7.6}, "range_in_decades": 2.8, "H's_rate_over_D's": 1.1}}, "notes": ["Its prefactor is unusually large, as the modes are much softer at the saddle. The harmonic rate may be too high.", "Its rates, and H's over D's (in r²SCAN), count the other saddle given too, while the barrier and the prefactor beside them are those of r²SCAN's highest alone. A height over it is from single points at both saddles, as the search left them, with spin tested only at a narrow gap. Relaxed HSE06 takes HSE06's."]}, {"hop": "from H on metal to a hydroxyl", "saddles_on_the_way": 2, "H_moves_Å": [1.83], "film's_change": {"furthest_move": "Ga by 1.30 Å", "move_over_0.5_Å": "1 Ga, 1 In and 2 O", "bonds_broken": "1 In–O and 1 Ga–O", "bonds_made": "1 In–O and 2 Ga–O"}, "saddle": {"its_unstable_mode_moves_most": "H", "hydrogen": [{"nearest_O_Å": 1.349, "next_O_Å": 2.58, "between_those_O_Å": 2.77, "nearest_O's_metals": "Ga at 1.90 Å (4 O), Ga at 1.95 Å (5 O), Ga at 2.08 Å (5 O)", "its_metals": "In at 1.83 Å (3 O)", "Bader_charge_e": 0.1}], "atoms_within_3.5_Å_of_the_moving_H_xyz": "H 0.00 0.00 0.00; O -0.39 0.56 -1.16; In 0.83 -0.56 1.53; Ga 0.65 -0.62 -2.24; Ga -2.29 0.58 -0.73; O -2.27 -1.22 -0.17; O 2.35 -0.42 -1.54; O 1.44 1.62 1.86; Ga -0.13 2.63 -1.16; O 1.69 2.31 -0.97; O -0.18 -2.21 -2.33; O -1.97 2.54 -0.61; O 2.90 -0.97 1.25", "imaginary_wavenumber_cm⁻¹": 803}, "end": {"hydrogen_is": "a hydroxyl", "hydrogen": [{"nearest_O_Å": 1.002, "next_O_Å": 2.66, "between_those_O_Å": 2.85, "nearest_O's_metals": "Ga at 1.97 Å (4 O), Ga at 2.01 Å (5 O)", "Bader_charge_e": 0.48}], "trapped_electrons": {"of_the_highest_filled_level": "In with 3 O has 29% (and gains 0.87 e)"}}, "end_over_the_start_eV": {"r²SCAN": 0.69, "HSE06": 0.74, "DD-PBE0": 0.85, "HISS": 1.09, "HSE06, relaxed": 0.72}, "barrier_eV": {"r²SCAN": 0.99, "HSE06": 1.04, "DD-PBE0": 1.12, "HISS": 1.33, "HSE06, relaxed": 1.04}, "barrier's_range_across_methods": {"eV": 0.34, "percent_of_their_mean": 31}, "zero-point_change_eV": -0.13, "rates": {"100 °C": {"prefactor_THz": 1700.0, "log10_of_the_rate_per_second": {"r²SCAN": 1.9, "HSE06": 1.2, "DD-PBE0": 0.1, "HISS": -2.7, "HSE06, relaxed": 1.2}, "range_in_decades": 4.6, "H's_rate_over_D's": 2.5}, "250 °C": {"prefactor_THz": 710.0, "log10_of_the_rate_per_second": {"r²SCAN": 5.3, "HSE06": 4.9, "DD-PBE0": 4.0, "HISS": 2.0, "HSE06, relaxed": 4.9}, "range_in_decades": 3.3, "H's_rate_over_D's": 1.9}, "400 °C": {"prefactor_THz": 470.0, "log10_of_the_rate_per_second": {"r²SCAN": 7.3, "HSE06": 6.9, "DD-PBE0": 6.3, "HISS": 4.7, "HSE06, relaxed": 6.9}, "range_in_decades": 2.6, "H's_rate_over_D's": 1.6}}, "notes": ["At the end, in r²SCAN and HSE06, the highest filled level lies over the conduction edge or within 0.3 eV of it, so in a larger cell the band may take its electrons."]}]}], "note_on_the_runs": "A run of rough relaxations has up to four, with the time of all and the steps of the longest.", "run_times": ["rough r²SCAN relaxations of a search, in our DFT code, 15 runs (181 atoms): 365 to 1,480 s each on 4 vCPUs (AMD EPYC, Intel Xeon).", "rough r²SCAN bands, with their saddles and descents, in our DFT code, 43 runs (181 atoms): 264 to 8,316 s each on 4 vCPUs (AMD EPYC, Intel Xeon).", "rough r²SCAN bands, with their saddles and descents, in our DFT code, 33 runs (181 atoms): 101 to 1,910 s each on 8 vCPUs (AMD EPYC, Intel Xeon).", "r²SCAN saddle search and single point, in our DFT code, 6 runs (181 atoms): 191 to 1,235 s each on 8 vCPUs (AMD EPYC, Intel Xeon).", "single points in HSE06, DD-PBE0, HISS, with the search for lower states, in our DFT code, 10 runs (181 atoms): 43 to 111 s each on one H100.", "HSE06 saddle search and single point, in our DFT code, 5 runs (181 atoms): 32 to 52 s each on one H100.", "r²SCAN relaxation and single point, in our DFT code, 5 runs (181 atoms): 151 to 591 s each on 8 vCPUs (AMD EPYC, Intel Xeon).", "HSE06 relaxation and single point, in our DFT code, 5 runs (181 atoms): 23 to 35 s each on one H100.", "the whole cell's rough r²SCAN force constants, by finite differences, in our DFT code, 10 runs (181 atoms): 203 to 299 s each on one H100.", "single point with r²SCAN, then the RPA, in our DFT code, 4 runs (181 atoms): 93 to 102 s each on one H100.", "single points in r²SCAN, HSE06, DD-PBE0, HISS, with the search for lower states, in our DFT code, 6 runs (181 atoms): 41 to 80 s each on one H100."]}